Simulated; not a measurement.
{"formula": "LiPuO4", "space_group": "P2_1/c", "property": "relaxed structure and formation energy", "method": {"name": "r²SCAN+U (U = 1 eV on Pu)", "program": "dft", "known_error": "On 18 oxides and halides of Np and Pu in our tests, each left out of the fit of its elements' energies, it missed measured formation enthalpies by 0.04 eV per atom on average, but, partly against estimated enthalpies, it put some halides 0.05 to 0.27 too low."}, "notes": ["A learned potential took the relaxation's first steps, and DFT finished it. No distortion of lower symmetry was looked for, except any that an order of spins or orbitals brings, so the crystal may be unstable against one.", "The values with spin–orbit coupling rest on a further run, with no atom moved and the spins started along c. All the others leave it out.", "The hull is built from a list of measured and predicted phases of these elements, in the same method. Most of those were relaxed by a learned potential and then loosely by DFT, which in a few left the potential's cell as it was.", "The energies of the metals with a U, and of O₂, F₂ and Cl₂, each have a shift that is fitted to measured formation enthalpies.", "The density takes Pu's mass number as 244.", "A label such as O1 counts that element's sites, in the structure's order.", "The formation energy is relative to bcc Li, Pu's fitted energy and O₂'s fitted energy.", "Our list of phases has no other structure of this formula, so none was compared.", "The moments on plutonium are the spins alone, without the orbital moment, which opposes the spin and is usually as large or larger. The real moments on plutonium, and their order, may be quite different, or they may vanish.", "Plutonium has no stable isotope, so this crystal is radioactive.", "The formation energy isn't corrected for spin–orbit coupling.", "In our tests on NpO₂ and PuO₂, the gap in r²SCAN+U was 0.9 to 1.4 eV too narrow (against the measured gaps in McCleskey et al., J. Appl. Phys. 113, 013515, 2013).", "With spin–orbit coupling a gap in r²SCAN+U is usually too narrow, so it needn't be nearer the real one than the gap without.", "r²SCAN+U can choose the wrong magnetic order, or give one to a crystal that really has none."], "caution": "Some of these results are doubtful; see the notes after them.", "structure": {"cell": {"a": 5.734, "b": 5.122, "c": 5.968, "beta": 117.78}, "sites": [["Li", "2a", 0, 0, 0], ["Pu", "2d", 0.5, 0, 0.5], ["O", "4e", 0.191, 0.1733, 0.3811], ["O", "4e", 0.3456, 0.6864, 0.6794]], "relaxed_in": "r²SCAN+U (U = 1 eV on Pu)", "before_relaxation": {"source": "a calculated one from the Alexandria database", "space_group": "P2_1/c", "cell": {"a": 5.817, "b": 5.187, "c": 6.015, "beta": 117.37}, "sites": [["Li", "2a", 0, 0, 0], ["Pu", "2d", 0.5, 0, 0.5], ["O", "4e", 0.1884, 0.1714, 0.3792], ["O", "4e", 0.3527, 0.6896, 0.6806]]}}, "values": {"formation_energy_eV_per_atom": -2.303, "energy_above_hull_meV_per_atom": 81, "band_gap_eV": 1.89, "gap_is_direct": false, "least_direct_gap_eV": 1.96, "density_g_per_cm3": 6.75, "volume_Å3_per_atom": 12.92, "magnetic_order": "antiferromagnetic", "kind_of_order_is_decided_in_this_method": true, "net_moment_μB_per_formula_unit": 0.0, "band_gap_with_spin_orbit_eV": 1.28, "dimensions_of_bonding": 3, "is_polar": false, "nearest_neighbours_Å": {"Pu–O": 1.81, "Li–O": 2.0}, "neighbours": {"Li": "6 O (2 at 2.00, 2 at 2.20 and 2 at 2.29 Å) [LiO₆ octahedron, uneven bonds, angles 75 to 105°]", "Pu": "6 O (2 at 1.81, 2 at 1.94 and 2 at 2.32 Å) [PuO₆ octahedron, uneven bonds, angles 87 to 93°]", "O1": "1 Pu at 1.81 Å and 2 Li at 2.20 and 2.29 Å", "O2": "2 Pu at 1.94 and 2.32 Å and 1 Li at 2.00 Å"}, "shortest_distances_of_other_pairs_Å": {"Li–Pu": 3.02, "Li–Li": 3.93, "Pu–Pu": 3.93}, "lowest_mixture_of_other_formulas": [{"formula": "PuO2", "space_group": "Fm-3m", "share_of_atoms": 0.4, "formation_energy_eV_per_atom": -3.613, "structure_is_from": "the Materials Project"}, {"formula": "Li5PuO6", "space_group": "C2/m", "share_of_atoms": 0.4, "formation_energy_eV_per_atom": -2.348, "structure_is_from": "Alexandria"}, {"formula": "O2", "share_of_atoms": 0.2}], "energy_above_that_mixture_meV_per_atom": 81}, "notes_on_the_results": {"notes": ["Through its 6 O, Li shares edges with 2 Pu, and corners with 4 Li (Li–O–Li 122°) and 4 Pu. Through its 6 O, Pu shares edges with 2 Li, and corners with 4 Li and 4 Pu (Pu–O–Pu 134°).", "The relaxed crystal is itself among the listed phases, one from Alexandria.", "Occupations of the f shells' natural orbitals, out of 1 for each spin, with U = 1 eV on Pu: Pu, majority 0.99, 0.64, 0.54, 0.32, 0.25 × 2, 0.15 and minority 0.58, 0.40, 0.27, 0.22, 0.20, 0.15, 0.00. These 5f orbitals are found without spin–orbit coupling, which would mix them, so the real states are combinations of them.", "The electrons with a U may settle in several states, and this is the lowest that a search found in this cell.", "The band gap is indirect, from the zone-boundary point k = (0.5, 0, 0) to the zone-boundary point k = (0.5, 0.5, −0.5). The least direct gap lies at the zone-boundary point k = (0.5, 0.5, −0.5). Here k is in the reciprocal axes of the conventional cell."]}, "run_times": {"relaxation_and_ground_state": ["The learned potential PET-OMat, first guess at the structure, which DFT may not use (12 atoms): 10 s on 4 vCPUs (AMD EPYC).", "r²SCAN+U single point, 15 runs: from 26 s (12 atoms, 64 k-points, light settings) to 2.6 min (24 atoms, 32 k-points, spin-polarised, light settings) on 4 vCPUs (Intel Xeon), summing to 17 min.", "r²SCAN+U single point, 5 runs (spin-polarised): from 23 s (24 atoms, 32 k-points, light settings) to 44 s (12 atoms, 240 k-points) on 16 vCPUs (Intel Xeon), summing to 2.6 min.", "r²SCAN+U search for the lowest filling of the orbitals, 2 runs (12 atoms, 20 k-points, spin-polarised, light settings): 22 to 31 s each on 4 vCPUs (Intel Xeon).", "r²SCAN+U relaxation (12 atoms, 64 k-points, spin-polarised, 7 steps): 65 s on 16 vCPUs (Intel Xeon).", "r²SCAN+U single point with band energies, 4 runs (12 atoms, 240 k-points, spin-polarised): from 59 s (bands at 33 k-points) to 96 s (bands at 207 k-points) on 16 vCPUs (Intel Xeon), summing to 5.2 min.", "r²SCAN+U single point with band energies (12 atoms, 40 k-points, bands at 15 k-points, spin-polarised): 69 s on 4 vCPUs (Intel Xeon).", "r²SCAN+U+SOC single point with band energies, 2 runs (12 atoms, 40 k-points): 64 s (bands at 15 k-points) and 4.3 min (with a search for the band edges over many further k-points) on 16 vCPUs (Intel Xeon).", "Together these used 5.1 vCPU-hours."]}}